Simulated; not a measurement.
{"material": "TaNi₂Ga on AlN(000-1)", "family": "contacts to nitride semiconductors", "design": {"semiconductor": "AlN", "face": "(000-1)", "contact": "TaNi2Ga"}, "name": "TaNi₂Ga on AlN(000-1)", "semiconductor": "AlN", "semiconductor_face": "(000-1)", "contact": "TaNi2Ga", "contact_structure": "relaxed from COD 1522471", "contact_space_group": "Fm-3m", "spin": "none, so any magnetic order is left out", "terminating_element": null, "segregated_element": null, "method": "Periodic cells of alternating semiconductor and contact, each with two interfaces and its own orientation of the contact, which takes the strain. The learned potential PET-MAD chose each cell's endings and arrangement. Our DFT code then relaxed all but the semiconductor's middle in r²SCAN (PAW, 480 eV). A barrier joins r²SCAN's Fermi level to the bulk's HSE06 band edges through the electrostatic potential in that middle, with spin–orbit coupling in the valence edge. It is the named face's, and the interface energy is the mean of that face's and the opposite one's. The interface energy is against the bulk semiconductor and the strained contact, whose strain energy is the learned potential's, at the chemical potentials given, which are in the middle of any range that is left free, and against the pure element for any added atoms. That with no reservoir has each cell at the potentials that favour it least, of those that the two crystals allow. A relaxation has settled once its forces are under 0.12 eV/Å and the next step promises under 0.03 eV, or once they are under 0.35 eV/Å and two steps have gained under 0.03 eV.", "check_against_measurements": {"summary": "This method failed its comparison with measurements on such contacts. Against published electron barriers of 13 contacts on GaN and AlN, it was 1.16 eV off (root mean square), though studies of n-type and p-type layers differ by more than that among themselves. Within one study, the difference between two contacts was 1.00 eV off, which is worse than the 0.42 eV of predicting none. AlGaN₂, BN, most compounds and interface energies are unchecked. That comparison came before the search was made to favour stoichiometric faces, and a rerun of most of its cases was still worse than predicting none. The calculated gaps of GaN and AlN are 3.15 and 5.61 eV, against a measured 3.43 (Liu et al., MRS Proceedings) and 6.02 (Physical Review B 82, 075208, 2010). So these values are this method's, and aren't known to be a real contact's.", "properties": {}}, "notes": ["with one cell, the barrier is that of the arrangement found, and another search could give a different one", "on this polar face the barrier is rough, as the potential's slope in the semiconductor's middle is followed in a straight line to the face", "every interface is clean and at 0 K; the search lets the outer 3 to 4 Å of each crystal mix, which for a reactive metal can take up most or all of the contact, as that may be only 11 Å thick", "the search is short and can miss the lowest arrangement, and the barriers have no image lowering or band bending", "the k-mesh is shifted to leave out the zone's centre, so states at a band's very edge aren't sampled; a negative barrier means that the Fermi level lies in the band, and its size is rough", "VASP supplied the band edges' small steps from the k-mesh to the true extrema, and the spin–orbit shift", "in choosing the cells, any more or less N than a stoichiometric face has was priced at whichever end of the semiconductor's range of chemical potentials favours it least", "the search could add or remove outer atoms, so the element that meets the contact needn't be the one that usually ends this face"], "electron_barrier_eV": 2.72, "hole_barrier_eV": 2.89, "hse06_band_gap_eV": 5.61, "interface_energy_J_per_m2": 2.23, "interface_energy_with_no_reservoir_J_per_m2": 2.23, "values_are": "means over the cells", "cells_without_a_result": 0, "barrier_standard_error_eV": 0.27, "barrier_standard_error_is": "from the 0.27 eV by which such a contact's cells usually scatter", "chemical_potentials_against_the_elements_eV": {"Al": -1.63, "N": -1.63, "Ta": -0.49, "Ni": -0.25, "Ga": -0.49}, "cells": [{"contact_face": "(111)", "contact_strains_percent": [-1.9, -1.9], "area_angstrom2": 58.5, "formula": "Al63Ga16N63Ni32Ta16", "electron_barrier_eV": 2.72, "hole_barrier_eV": 2.89, "interface_energy_J_per_m2": 2.23, "rough_electron_barrier_at_the_opposite_face_eV": 2.24, "k_mesh": [4, 4, 1], "largest_force_eV_per_angstrom": 0.113, "relaxation_settled": true, "thickest_mixed_layer_angstrom": 0.0, "contact_atoms": 64, "contact_atoms_over_3.6_angstrom_from_the_semiconductors": 44, "structure_from_the_learned_potential": {"lattice_angstrom": [[6.212, 5.38, 0.0], [-7.765, 2.69, 0.0], [1.489, -0.651, 37.264]], "species": ["Ta", "Ta", "Ta", "Ta", "Ni", "Ni", "Ga", "Ga", "Ni", "Ga", "Ga", "Ni", "Ni", "Ni", "Ni", "Al", "Al", "Al", "Al", "Al", "Al", "Al", "N", "N", "N", "N", "N", "N", "N", "Al", "Al", "Al", "Al", "Al", "Al", "Al", "N", "N", "N", "N", "N", "N", "N", "Al", "Al", "Al", "Al", "Al", "Al", "Al", "N", "N", "N", "N", "N", "N", "N", "Al", "Al", "Al", "Al", "Al", "Al", "Al", "N", "N", "N", "N", "N", "N", "N", "Al", "Al", "Al", "Al", "Al", "Al", "Al", "N", "N", "N", "N", "N", "N", "N", "Al", "Al", "Al", "Al", "Al", "Al", "Al", "N", "N", "N", "N", "N", "N", "N", "Al", "Al", "Al", "Al", "Al", "Al", "Al", "N", "N", "N", "N", "N", "N", "N", "Al", "Al", "Al", "Al", "Al", "Al", "Al", "N", "N", "N", "N", "N", "N", "N", "Al", "Al", "Al", "Al", "Al", "Al", "Al", "N", "N", "N", "N", "N", "N", "N", "Ta", "Ni", "Ta", "Ta", "Ta", "Ni", "Ni", "Ni", "Ni", "Ga", "Ga", "Ga", "Ga", "Ni", "Ni", "Ni", "Ni", "Ta", "Ta", "Ta", "Ta", "Ni", "Ni", "Ni", "Ni", "Ga", "Ga", "Ga", "Ga", "Ni", "Ni", "Ni", "Ni", "Ta", "Ta", "Ta", "Ta", "Ni", "Ni", "Ni", "Ni", "Ga", "Ga", "Ga", "Ga", "Ni", "Ni", "Ni", "Ni"], "cartesian_positions_angstrom": [[-4.393, 5.389, -14.394], [-3.683, 1.39, -14.393], [-0.768, 3.956, -14.317], [-1.539, 8.064, -14.094], [0.987, 2.237, -13.382], [0.096, 6.229, -13.42], [1.713, 4.487, -12.843], [-5.277, 3.174, -12.799], [4.084, 4.975, -12.762], [-1.467, 1.801, -12.742], [-2.144, 5.773, -12.689], [-2.952, 3.581, -12.296], [-4.543, 5.506, -11.979], [2.186, 6.659, -11.972], [-0.414, 3.821, -11.898], [6.166, 5.375, -10.317], [1.483, 2.66, -10.338], [0.024, 5.456, -10.28], [3.189, 5.321, -10.31], [-4.62, 2.784, -10.198], [-1.646, 2.679, -10.167], [-3.051, 5.309, -10.15], [1.601, 6.3, -9.744], [-0.026, 3.61, -9.719], [-6.264, 3.572, -9.714], [3.09, 3.53, -9.72], [-1.536, 6.307, -9.675], [-1.536, 0.883, -9.635], [-3.106, 3.588, -9.49], [1.572, 6.282, -7.768], [-0.004, 3.592, -7.757], [-6.232, 3.582, -7.758], [3.097, 3.571, -7.755], [-1.544, 6.293, -7.731], [-1.545, 0.887, -7.72], [-3.106, 3.586, -7.624], [0.014, 5.384, -7.211], [1.544, 2.686, -7.203], [3.102, 5.368, -7.199], [-4.683, 2.681, -7.172], [-7.762, 2.69, -7.162], [-3.103, 5.404, -7.166], [-1.532, 2.682, -7.156], [-4.672, 2.683, -5.254], [-3.105, 5.393, -5.249], [-1.541, 2.685, -5.245], [0.007, 5.378, -5.271], [0.002, -0.0, -5.253], [1.552, 2.69, -5.269], [3.102, 5.376, -5.267], [-6.215, 3.591, -4.686], [3.101, 3.586, -4.691], [-3.108, 3.586, -4.703], [-1.545, 6.274, -4.69], [-1.557, 0.89, -4.69], [0.006, 3.589, -4.691], [1.553, 6.272, -4.692], [-6.212, 3.586, -2.781], [3.106, 3.586, -2.781], [-3.106, 3.586, -2.781], [-1.553, 6.276, -2.781], [-1.553, 0.897, -2.781], [0.0, 3.586, -2.781], [1.553, 6.276, -2.781], [-4.659, 2.69, -2.193], [-3.106, 5.38, -2.193], [-1.553, 2.69, -2.193], [0.0, 5.38, -2.193], [0.0, 0.0, -2.193], [1.553, 2.69, -2.193], [3.106, 5.38, -2.193], [-4.659, 2.69, -0.294], [-3.106, 5.38, -0.294], [-1.553, 2.69, -0.294], [0.0, 5.38, -0.294], [0.0, 0.0, -0.294], [1.553, 2.69, -0.294], [3.106, 5.38, -0.294], [-6.212, 3.586, 0.294], [3.106, 3.586, 0.294], [-3.106, 3.586, 0.294], [-1.553, 6.276, 0.294], [-1.553, 0.897, 0.294], [0.0, 3.586, 0.294], [1.553, 6.276, 0.294], [-6.212, 3.586, 2.193], [3.106, 3.586, 2.193], [-3.106, 3.586, 2.193], [-1.553, 6.276, 2.193], [-1.553, 0.897, 2.193], [0.0, 3.586, 2.193], [1.553, 6.276, 2.193], [-4.659, 2.69, 2.781], [-3.106, 5.38, 2.781], [-1.553, 2.69, 2.781], [0.0, 5.38, 2.781], [0.0, 0.0, 2.781], [1.553, 2.69, 2.781], [3.106, 5.38, 2.781], [-4.655, 2.691, 4.67], [-3.107, 5.382, 4.676], [-1.55, 2.687, 4.666], [0.005, 5.376, 4.669], [-0.001, 0.005, 4.668], [1.553, 2.686, 4.673], [3.105, 5.382, 4.676], [-6.212, 3.58, 5.285], [3.098, 3.589, 5.285], [-3.097, 3.582, 5.279], [-1.545, 6.282, 5.263], [-1.554, 0.9, 5.296], [-0.002, 3.579, 5.287], [1.55, 6.281, 5.282], [-1.534, 6.282, 7.132], [-3.085, 3.586, 7.159], [1.548, 6.295, 7.165], [3.088, 3.597, 7.173], [-6.213, 3.569, 7.168], [0.003, 3.562, 7.171], [-1.568, 0.906, 7.185], [-3.083, 5.396, 7.704], [0.003, 5.358, 7.765], [3.083, 5.405, 7.785], [1.545, 2.651, 7.79], [-4.636, 2.716, 7.791], [6.191, 5.371, 7.803], [-1.544, 2.693, 7.853], [-3.072, 5.47, 9.536], [0.024, 5.335, 9.63], [2.981, 5.399, 9.673], [1.618, 2.555, 9.671], [-4.603, 2.745, 9.679], [6.145, 5.364, 9.68], [-1.534, 2.72, 9.762], [3.117, 3.586, 10.072], [1.438, 6.365, 10.28], [-3.052, 3.726, 10.301], [0.107, 3.534, 10.343], [-1.636, 0.906, 10.337], [-1.491, 6.237, 10.329], [-6.233, 3.426, 10.344], [-0.051, 7.154, 11.918], [3.205, 3.763, 11.983], [-2.72, 4.704, 12.17], [0.695, 3.486, 12.314], [-2.055, 0.691, 12.335], [1.699, 5.632, 13.099], [-5.288, 4.315, 13.123], [-2.232, 6.981, 13.313], [-1.455, 2.911, 13.344], [-3.756, 2.479, 13.789], [0.193, 1.213, 13.96], [-0.601, 5.144, 14.085], [3.2, 3.87, 14.301], [0.134, 7.434, 14.419], [-2.96, 4.716, 14.701], [-2.03, 0.721, 15.005], [0.894, 3.379, 15.215], [-5.237, 4.157, 15.688], [-1.51, 2.975, 15.919], [-2.121, 6.918, 15.858], [1.689, 5.784, 15.721], [-0.535, 5.132, 16.748], [3.114, 3.822, 16.772], [-3.744, 2.502, 16.96], [0.157, 1.195, 16.578], [-2.95, 4.782, 17.555], [0.813, 3.335, 17.715], [0.063, 7.428, 17.549], [4.054, 6.067, 17.585], [-5.261, 4.29, 18.208], [-1.563, 2.941, 18.583], [-2.339, 6.961, 18.54], [1.669, 5.622, 18.197], [0.218, 1.094, 19.312], [-3.952, 2.433, 19.423], [3.091, 3.83, 19.328], [-0.612, 5.272, 19.365], [-3.068, 4.725, 20.118], [0.81, 3.403, 20.439], [0.064, 7.409, 20.677], [4.065, 6.061, 20.159], [-5.355, 4.312, 21.171], [-1.559, 2.948, 21.082], [-2.306, 6.925, 21.164], [1.719, 5.637, 21.176], [0.039, 1.148, 21.807], [-3.885, 2.549, 22.006], [3.126, 3.809, 21.954], [-0.594, 5.182, 21.905]]}, "structure_relaxed_in_r2scan": {"lattice_angstrom": [[6.212, 5.38, 0.0], [-7.765, 2.69, 0.0], [1.608, -0.817, 37.108]], "species": ["Ta", "Ta", "Ta", "Ta", "Ni", "Ni", "Ga", "Ga", "Ni", "Ga", "Ga", "Ni", "Ni", "Ni", "Ni", "Al", "Al", "Al", "Al", "Al", "Al", "Al", "N", "N", "N", "N", "N", "N", "N", "Al", "Al", "Al", "Al", "Al", "Al", "Al", "N", "N", "N", "N", "N", "N", "N", "Al", "Al", "Al", "Al", "Al", "Al", "Al", "N", "N", "N", "N", "N", "N", "N", "Al", "Al", "Al", "Al", "Al", "Al", "Al", "N", "N", "N", "N", "N", "N", "N", "Al", "Al", "Al", "Al", "Al", "Al", "Al", "N", "N", "N", "N", "N", "N", "N", "Al", "Al", "Al", "Al", "Al", "Al", "Al", "N", "N", "N", "N", "N", "N", "N", "Al", "Al", "Al", "Al", "Al", "Al", "Al", "N", "N", "N", "N", "N", "N", "N", "Al", "Al", "Al", "Al", "Al", "Al", "Al", "N", "N", "N", "N", "N", "N", "N", "Al", "Al", "Al", "Al", "Al", "Al", "Al", "N", "N", "N", "N", "N", "N", "N", "Ta", "Ni", "Ta", "Ta", "Ta", "Ni", "Ni", "Ni", "Ni", "Ga", "Ga", "Ga", "Ga", "Ni", "Ni", "Ni", "Ni", "Ta", "Ta", "Ta", "Ta", "Ni", "Ni", "Ni", "Ni", "Ga", "Ga", "Ga", "Ga", "Ni", "Ni", "Ni", "Ni", "Ta", "Ta", "Ta", "Ta", "Ni", "Ni", "Ni", "Ni", "Ga", "Ga", "Ga", "Ga", "Ni", "Ni", "Ni", "Ni"], "cartesian_positions_angstrom": [[-4.604, 5.309, -14.351], [-3.809, 1.324, -14.322], [-0.761, 3.96, -14.338], [-1.54, 8.042, -14.041], [0.863, 2.15, -12.958], [-0.033, 6.19, -13.125], [1.61, 4.432, -12.834], [-5.36, 3.098, -12.802], [3.969, 4.966, -12.846], [-1.55, 1.799, -12.776], [-2.308, 5.726, -12.772], [-3.074, 3.528, -12.313], [-4.601, 5.503, -11.955], [2.121, 6.608, -11.922], [-0.584, 3.888, -11.945], [6.2, 5.389, -10.403], [1.452, 2.642, -10.347], [0.019, 5.487, -10.348], [3.211, 5.306, -10.335], [-4.62, 2.8, -10.213], [-1.657, 2.674, -10.193], [-3.032, 5.299, -10.193], [1.609, 6.296, -9.727], [-0.039, 3.624, -9.721], [-6.256, 3.567, -9.67], [3.096, 3.522, -9.717], [-1.538, 6.323, -9.677], [-1.517, 0.877, -9.654], [-3.105, 3.588, -9.481], [1.572, 6.279, -7.8], [-0.01, 3.6, -7.794], [-6.233, 3.579, -7.767], [3.099, 3.567, -7.791], [-1.543, 6.298, -7.769], [-1.538, 0.883, -7.757], [-3.106, 3.586, -7.64], [0.012, 5.387, -7.198], [1.541, 2.692, -7.194], [3.106, 5.366, -7.196], [-4.681, 2.678, -7.155], [-7.764, 2.689, -7.146], [-3.101, 5.404, -7.157], [-1.533, 2.679, -7.152], [-4.671, 2.682, -5.259], [-3.104, 5.393, -5.259], [-1.541, 2.684, -5.257], [0.004, 5.38, -5.283], [0.0, -0.001, -5.259], [1.551, 2.692, -5.281], [3.103, 5.375, -5.282], [-6.215, 3.592, -4.68], [3.102, 3.586, -4.684], [-3.107, 3.586, -4.692], [-1.546, 6.274, -4.679], [-1.558, 0.891, -4.68], [0.004, 3.591, -4.683], [1.554, 6.271, -4.683], [-6.212, 3.586, -2.781], [3.106, 3.586, -2.781], [-3.106, 3.586, -2.781], [-1.553, 6.276, -2.781], [-1.553, 0.897, -2.781], [0.0, 3.586, -2.781], [1.553, 6.276, -2.781], [-4.659, 2.69, -2.193], [-3.106, 5.38, -2.193], [-1.553, 2.69, -2.193], [0.0, 5.38, -2.193], [0.0, 0.0, -2.193], [1.553, 2.69, -2.193], [3.106, 5.38, -2.193], [-4.659, 2.69, -0.294], [-3.106, 5.38, -0.294], [-1.553, 2.69, -0.294], [0.0, 5.38, -0.294], [0.0, 0.0, -0.294], [1.553, 2.69, -0.294], [3.106, 5.38, -0.294], [-6.212, 3.586, 0.294], [3.106, 3.586, 0.294], [-3.106, 3.586, 0.294], [-1.553, 6.276, 0.294], [-1.553, 0.897, 0.294], [0.0, 3.586, 0.294], [1.553, 6.276, 0.294], [-6.212, 3.586, 2.193], [3.106, 3.586, 2.193], [-3.106, 3.586, 2.193], [-1.553, 6.276, 2.193], [-1.553, 0.897, 2.193], [0.0, 3.586, 2.193], [1.553, 6.276, 2.193], [-4.659, 2.69, 2.781], [-3.106, 5.38, 2.781], [-1.553, 2.69, 2.781], [0.0, 5.38, 2.781], [0.0, 0.0, 2.781], [1.553, 2.69, 2.781], [3.106, 5.38, 2.781], [-4.654, 2.692, 4.682], [-3.104, 5.382, 4.69], [-1.551, 2.689, 4.673], [0.004, 5.377, 4.682], [-0.0, 0.0, 4.682], [1.558, 2.688, 4.69], [3.106, 5.38, 4.689], [-6.211, 3.58, 5.262], [3.108, 3.588, 5.279], [-3.094, 3.584, 5.272], [-1.544, 6.277, 5.262], [-1.552, 0.905, 5.272], [-0.004, 3.58, 5.271], [1.552, 6.282, 5.266], [-1.528, 6.279, 7.162], [-3.08, 3.591, 7.173], [1.547, 6.291, 7.168], [3.112, 3.588, 7.196], [-6.215, 3.572, 7.161], [0.001, 3.569, 7.176], [-1.563, 0.913, 7.176], [-3.066, 5.384, 7.725], [0.016, 5.355, 7.752], [3.092, 5.406, 7.736], [1.547, 2.66, 7.734], [-4.639, 2.716, 7.749], [6.19, 5.384, 7.75], [-1.546, 2.692, 7.836], [-3.026, 5.483, 9.615], [0.038, 5.344, 9.666], [2.988, 5.397, 9.629], [1.614, 2.575, 9.623], [-4.624, 2.743, 9.654], [6.166, 5.372, 9.654], [-1.543, 2.698, 9.787], [3.116, 3.588, 9.992], [1.485, 6.368, 10.247], [-3.073, 3.702, 10.309], [0.093, 3.518, 10.316], [-1.642, 0.868, 10.315], [-1.443, 6.299, 10.258], [-6.239, 3.476, 10.256], [0.014, 7.225, 11.975], [3.112, 3.608, 11.9], [-3.056, 4.367, 12.281], [0.652, 3.225, 12.286], [-2.146, 0.553, 12.288], [1.562, 5.419, 13.104], [-5.385, 4.047, 13.148], [-2.287, 6.763, 13.162], [-1.542, 2.704, 13.356], [-3.822, 2.235, 13.946], [0.063, 0.948, 13.961], [-0.739, 4.958, 13.948], [3.165, 3.638, 14.196], [0.072, 7.217, 14.514], [-3.044, 4.488, 14.953], [-2.248, 0.504, 15.048], [0.856, 3.144, 15.023], [-5.392, 3.984, 15.731], [-1.478, 2.74, 15.848], [-2.185, 6.756, 15.721], [1.544, 5.463, 15.706], [-0.735, 4.948, 16.756], [3.156, 3.637, 16.657], [-3.796, 2.251, 16.688], [0.042, 0.944, 16.663], [-3.056, 4.505, 17.521], [0.848, 3.152, 17.56], [0.073, 7.216, 17.511], [3.969, 5.86, 17.565], [-5.321, 4.081, 18.343], [-1.476, 2.727, 18.474], [-2.263, 6.729, 18.288], [1.634, 5.398, 18.244], [0.122, 0.872, 19.275], [-3.872, 2.233, 19.286], [3.177, 3.641, 19.252], [-0.669, 5.026, 19.301], [-3.067, 4.496, 20.07], [0.843, 3.167, 20.142], [0.086, 7.201, 20.54], [3.963, 5.868, 20.181], [-5.348, 4.077, 21.067], [-1.472, 2.741, 20.997], [-2.252, 6.735, 21.038], [1.65, 5.404, 21.105], [0.068, 0.934, 21.772], [-3.761, 2.281, 21.788], [3.216, 3.624, 21.784], [-0.671, 4.954, 21.83]]}}], "run_times": ["structure search with the learned potential PET-MAD (190 atoms): 980 s on 16 vCPUs (AMD EPYC).", "r²SCAN relaxation in our DFT code (190 atoms): 487 s on 16 vCPUs (Intel Xeon).", "r²SCAN single point in our DFT code (190 atoms): 2,623 s on 16 vCPUs (Intel Xeon)."]}